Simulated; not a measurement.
{"formula": "Na2AcPaSe4", "space_group": "P2/m", "property": "Bader charges", "method": {"name": "r²SCAN+rVV10, with Bader's analysis of the density", "program": "our DFT code", "known_error": "In our tests on over 100 crystals, our DFT code's and VASP's mean charges of an element differed by 0.01 e in the median, and by about 0.3 e at most, in perchlorates, where our DFT code's match a calculation with all the electrons."}, "notes": ["A Bader charge is not an oxidation state: in a salt it's usually smaller, and in an alloy it also counts how the atoms share the space.", "Our own script averages the atoms' charges, and gives any maximum of the density on a bond between two like atoms of a non-metal or metalloid to those atoms.", "Electrons between the atoms, as in an electride, count as an atom's unless the density has a maximum there.", "The values leave out spin–orbit coupling.", "The remaining notes are on the crystal's structure and ground state.", "Few compounds of Pa have been made, so a missing competing phase is likelier than usual.", "A partly filled 5f shell has several states in r²SCAN, and a calculation can end in one that is up to 0.1 eV per atom above the lowest, with another gap and another ranking of the magnetic orders.", "r²SCAN puts the filled 5f levels of protactinium too high and the empty ones too low, which can close a gap.", "r²SCAN+rVV10 can give a metal moments that are too large, or that the real one lacks, and can choose the wrong order."], "caution": "The crystal's structure or ground state is in some doubt; see the notes after the results.", "values": {"mean_charges_e": {"Na": 0.86, "Ac": 1.92, "Pa": 1.91, "Se": -1.39}, "mean_basin_volumes_Å3": {"Na": 9.8, "Ac": 25.4, "Pa": 23.4, "Se": 38.9}}, "structure": {"cell": {"a": 7.372, "b": 4.295, "c": 7.519, "beta": 109.79}, "sites": [["Na", "1a", 0, 0, 0], ["Na", "1f", 0, 0.5, 0.5], ["Ac", "1e", 0.5, 0.5, 0], ["Pa", "1g", 0.5, 0, 0.5], ["Se", "2m", 0.2499, 0, 0.7346], ["Se", "2n", 0.2579, 0.5, 0.2652]], "relaxed_in": "r²SCAN+rVV10", "starting_structure": "a calculated one from the Alexandria database"}, "ground_state": {"method": "r²SCAN+rVV10", "program": "our DFT code", "energy_above_hull_meV_per_atom": 55, "magnetic_order": "antiferromagnetic", "kind_of_order_is_decided_in_this_method": false}, "notes_on_the_results": {"notes": ["The remaining notes are on the crystal's structure and ground state.", "The ground state's moments on protactinium are the spins alone, without the orbital moments that spin–orbit coupling brings. The real moments on protactinium, and their order, may be quite different, or they may vanish.", "The magnetic order is undecided, since the lowest states are too close to rank with confidence.", "Spin–orbit coupling takes the ground state's density of states at the Fermi level from 0.28 to 0.42 per eV per atom."]}, "run_times": {"this_property": ["Our DFT code, r²SCAN+rVV10 single point with Bader charges (16 atoms, 210 k-points, spin-polarised): 2.3 min on 16 vCPUs (Intel Xeon)."]}}